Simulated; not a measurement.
{"formula": "SrCaSn2O6", "space_group": "Pmn2_1", "property": "piezoelectric response", "method": {"name": "r²SCAN, from the Berry phases and stresses of strained cells, the Born charges and the vibrations at Γ, at 0 K", "program": "dft", "known_error": "In our tests of r²SCAN on three crystals like wurtzite, d₃₃ was 2 to 20% from the measured one, and a soft crystal's coefficients, or those whose electrons' and atoms' parts largely cancel, can be much further off."}, "notes": ["The coefficients are the independent ones of one domain, in Voigt's notation, with x along a and y in the plane of a and b. e is for a held strain, and d for a free crystal. Both change sign in the inverted crystal.", "The values leave out spin–orbit coupling.", "The remaining notes are on the crystal's structure and ground state.", "The gap in r²SCAN is typically 20 to 30% too narrow, by our tests."], "structure": {"cell": {"a": 7.989, "b": 5.718, "c": 5.622}, "sites": [["Sr", "2a", 0, 0.218, 0], ["Ca", "2a", 0, 0.698, 0.4785], ["Sn", "4b", 0.2493, 0.7526, 0.9925], ["O", "2a", 0, 0.2821, 0.5675], ["O", "2a", 0, 0.7719, 0.8938], ["O", "4b", 0.2009, 0.9524, 0.2926], ["O", "4b", 0.2068, 0.4676, 0.2087]], "relaxed_in": "r²SCAN", "starting_structure": "a calculated one from the Open Quantum Materials Database"}, "values": {"largest_longitudinal_e_C_per_m2": 0.29, "largest_longitudinal_d_pC_per_N": 1.6, "largest_shear_d_pC_per_N": 3.1, "size_of_hydrostatic_d_pC_per_N": 0.4, "largest_longitudinal_g_mV_m_per_N": 12.4, "largest_thickness_coupling_k2_percent": 0.2, "largest_shear_thickness_coupling_k2_percent": 0.5, "largest_clamped_film_e31f_C_per_m2": 0.26, "largest_harvesting_figure_GPa": 0.52, "e_C_per_m2": {"e15": -0.25, "e24": -0.05, "e31": 0.14, "e32": -0.02, "e33": -0.29}, "d_pC_per_N": {"d15": -3.1, "d24": -0.6, "d31": 1.0, "d32": 0.2, "d33": -1.6}, "elastic_constants_GPa": {"C11": 282, "C12": 100, "C13": 106, "C22": 280, "C23": 115, "C33": 267, "C44": 86.5, "C55": 83.1, "C66": 95.9}}, "ground_state": {"method": "r²SCAN", "program": "dft", "energy_above_hull_meV_per_atom": 10, "magnetic_order": "none"}, "notes_on_the_results": {"notes": ["The longitudinal e is largest in size along c, at −0.29 C/m². Of that, −0.05 comes from the electrons with the atoms held, and −0.24 from the atoms' shifts, to which the vibration at 129 cm⁻¹ (72% O and 18% Ca, by kinetic energy) gives −0.17.", "A plate's most nearly longitudinal thickness vibration has a coupling k² of up to 0.2%, with the plate's normal along c. Along it, the static permittivity with the cell held is 14.5, and the stiffness against stretching is 267 GPa. A shear thickness vibration's k² is up to 0.5%, with the normal along a. Its motion is along (x, y, z) = (0.00, 0.00, 1.00), with an e of 0.25 C/m² in size and a stiffness at zero field of 83.1 GPa. The static permittivity along that normal is 18.2.", "In a film that its substrate holds in the plane, the transverse coefficient e₃₁,f, which is the charge on its faces for a stretch in the plane, is up to 0.26 C/m² in size, with the film's normal along c. With that normal, e₃₁,f is +0.26 C/m² for a stretch along (x, y, z) = (1.00, 0.00, 0.00), against +0.11 for one across that. Of the +0.26, +0.04 comes from the electrons with the atoms held, and +0.22 from the atoms' shifts, to which the vibration at 129 cm⁻¹ (72% O and 18% Ca, by kinetic energy) gives +0.18. The harvesting figure e₃₁,f²/ε is up to 0.52 GPa, with the normal along c, where the film's relative permittivity is 14.6.", "In size, the largest longitudinal d is 1.6 pC/N, along c. The largest voltage coefficient g of a plate with electrodes on its faces, which is d over the free crystal's permittivity, both along its normal, is 12.4 mV m/N, along c. The largest shear coefficient of any cut is 3.1 pC/N in size, with the field along a, and the shear in a plane that contains the field. The hydrostatic coefficient, which is the polarisation that an equal pressure on all sides gives, is 0.4 pC/N in size. For a field along the polar axis, in whichever sense gives the larger result, the least of the three principal strain coefficients is −1.0 pC/N."]}, "run_times": {"this_property": ["r²SCAN DFPT Γ-point phonons, permittivity and Born charges with their ground state (20 atoms, 72 k-points, further k-points of its own for the field's response): 88 s on 16 vCPUs (Intel Xeon).", "r²SCAN single point with Berry-phase polarisation, 7 runs (20 atoms, 100 k-points): 20 to 69 s each on 4 vCPUs, summing to 5.4 min.", "Together these used 45 vCPU-minutes."]}}